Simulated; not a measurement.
{"formula": "Sr8Mn2FeN8", "space_group": "C2/m", "property": "band gap", "method": {"name": "HSE06, without phonons or spin–orbit coupling", "program": "dft", "known_error": "In our tests HSE06 and r²SCAN disagreed on which magnets are half-metals, as on Co₂MnSi and Co₂FeSi, and we have no test of one spin's gap against measurement."}, "notes": ["HSE06 exaggerates a metal's splitting of the spins, and can make a half-metal of one that really has no such gap, or no moments.", "The calculation keeps the crystal's symmetry, so it could miss a gap that needs orbitals or charges to order, or atoms to pair.", "The remaining notes are on the crystal's structure and ground state.", "r²SCAN can give a metal moments that are too large, or that the real one lacks, and can choose the wrong order."], "caution": "The crystal's structure or ground state is in some doubt; see the notes after the results.", "structure": {"cell": {"a": 18.745, "b": 5.308, "c": 7.527, "beta": 106.21}, "sites": [["Sr", "4i", 0.0964, 0, 0.4667], ["Sr", "4i", 0.1667, 0, 0.9667], ["Sr", "4i", 0.3008, 0, 0.6929], ["Sr", "4i", 0.472, 0, 0.2446], ["Mn", "4i", 0.3122, 0, 0.2929], ["Fe", "2a", 0, 0, 0], ["N", "4i", 0.0251, 0, 0.7825], ["N", "4i", 0.2247, 0, 0.3289], ["N", "4i", 0.3225, 0, 0.075], ["N", "4i", 0.3923, 0, 0.4864]], "relaxed_in": "r²SCAN", "starting_structure": "a calculated one from the Materials Project"}, "values": {"band_gap_eV": 0.0, "gap_of_one_spin_eV": 1.48}, "ground_state": {"method": "r²SCAN", "program": "dft", "energy_above_hull_meV_per_atom": 0, "band_gap_eV": 0.0, "magnetic_order": "ferrimagnetic", "kind_of_order_is_decided_in_this_method": false}, "notes_on_the_results": {"notes": ["It is a half-metal in HSE06: the spin of the negative moments has a gap of 1.48 eV, with the Fermi level about 0.6 eV above the gap's lower edge.", "In r²SCAN it is a half-metal too.", "The remaining notes are on the crystal's structure and ground state.", "The magnetic order is undecided, since the lowest states are too close to rank with confidence.", "Without a U, r²SCAN may turn an insulating nitride with moments into a metal: in our tests HSE06 opened a gap of over 0.3 eV in 12 of 40 such metals."]}, "run_times": {"this_property": ["HSE06 single point with band energies (19 atoms, 48 k-points, bands at 9 k-points, spin-polarised): 15 min on 16 vCPUs (AMD EPYC).", "HSE06 single point with band energies (19 atoms, 48 k-points, bands at 9 k-points, spin-polarised): 8.9 min on 32 vCPUs (AMD EPYC).", "PBEsol+U single point, 3 runs (19 atoms, 9 k-points, spin-polarised): 9 to 11 s each on 4 vCPUs, summing to 31 s.", "PBEsol+U search for the lowest filling of the orbitals (19 atoms, 9 k-points, spin-polarised, light settings): 23 s on 4 vCPUs (AMD EPYC).", "Together these used 8.7 vCPU-hours."]}}